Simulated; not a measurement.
{"formula": "Ni2IrTe6", "space_group": "P-31m", "property": "Mössbauer parameters", "of": {"nucleus": "193Ir"}, "method": {"name": "r²SCAN+rVV10", "program": "dft", "known_error": "These runs use's own PAW data, which differ from the ground state's."}, "notes": ["Spin–orbit coupling is left out, which can move the gradients at and beside Ir and Te. In our tests it moved some heavy elements' by next to nothing, and Bi's in Bi₂Se₃ by over half."], "values": {"sites": {"Ir": {"isomer_shift_mm_per_s": -0.61, "quadrupole_splitting_mm_per_s": 1.35, "Vzz_1e21_V_per_m2": 8.75, "asymmetry": 0, "Vzz_axis": "along c"}}}, "structure": {"cell": {"a": 6.76, "c": 5.331}, "sites": [["Ni", "2c", "1/3", "2/3", 0], ["Ir", "1a", 0, 0, 0], ["Te", "6k", 0.3402, 0, 0.2436]], "relaxed_in": "r²SCAN+rVV10", "starting_structure": "a guess, made by putting other elements into another crystal's structure, and relaxing or resizing it with learned potentials"}, "ground_state": {"method": "r²SCAN+rVV10", "program": "dft", "energy_above_hull_meV_per_atom": 2, "magnetic_order": "none"}, "notes_on_the_results": {"notes": ["The parameters are for atoms at rest. Velocities are for the γ ray of 73 keV. The splitting has the sign of eQVzz, for the ground level's tabulated quadrupole moment Q of +751 mb (Stone, IAEA, INDC(NDS)-0833, 2021).", "By Löwdin's projections in the DFT code, Ir's d orbitals hold 8.15 electrons, and dxy + dx²−y² − (dxz + dyz)/2 − dz² is −0.03, with z along the axis of Vzz. These counts move charge from anions to cations, so they compare only between sites with like neighbours, and to about 0.03 electron. A positive imbalance makes Vzz more positive, but uneven p orbitals, which aren't counted, often outweigh it.", "The isomer shift is against Ir metal, from the density at the nucleus by a straight line that is fitted to the measured shifts of 7 sites. So few sites make the known error itself unsure, and five of them are complex ions, which we calculated in salts of our own choice."]}, "run_times": {"this_property": ["r²SCAN+rVV10 single point with electric field gradients (9 atoms, 2,304 k-points): 78 s on 4 vCPUs (Intel Xeon).", "r²SCAN+rVV10 single point with electric field gradients on a coarser k-mesh as a check (9 atoms, 1,200 k-points): 64 s on 4 vCPUs (Intel Xeon).", "r²SCAN+rVV10 single point (9 atoms, 640 k-points): 13 s on 16 vCPUs (AMD EPYC).", "Together these used 13 vCPU-minutes."]}}